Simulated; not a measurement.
{"formula": "Ti3SiN4", "space_group": "Pm-3m", "property": "a calculation that gave no result", "of": {"calculation": "a slab", "settings": {"faces": 3, "most_electrons": 2100, "hybrid_electrons": 1200, "states": true, "thickness": 12, "hybrid": false}, "face": "(2 1 0)"}, "method": {"name": "a slab, for the crystal as relaxed in r²SCAN", "program": "dft"}, "caution": "The crystal's structure or ground state is in some doubt; see the notes after the results.", "structure": {"cell": {"a": 4.228}, "sites": [["Ti", "3c", 0, 0.5, 0.5], ["Si", "1a", 0, 0, 0], ["N", "1b", 0.5, 0.5, 0.5], ["N", "3d", 0.5, 0, 0]], "relaxed_in": "r²SCAN", "starting_structure": "an ordered model of a disordered alloy, made by putting other elements into a structure from the Materials Project or the Crystallography Open Database and relaxing it with the learned potential PET-OMat"}, "ground_state": {"method": "r²SCAN", "program": "dft", "energy_above_hull_meV_per_atom": 467, "magnetic_order": "antiferromagnetic", "kind_of_order_is_decided_in_this_method": false}, "notes_on_the_results": {"notes": ["The slab of (2 1 0) gave no values. A run needed more time or memory than it was given.", "The remaining notes are on the crystal's structure and ground state.", "The magnetic order is undecided, since the lowest states are too close to rank with confidence. Only some starts reach its moments, and DFT often gives such a metal moments that the real one lacks, so this one's may not be real."]}, "run_times": {"this_calculation": ["The learned potential PET-OMat, first guess at the structure, which DFT may not use (16 atoms): 9 s on 4 vCPUs (AMD EPYC).", "The learned potential PET-OMat, screening and relaxations of candidate slabs, 4 runs: from 1.9 min (at most 96 atoms, 1 face) to 2.9 min (at most 96 atoms, 5 faces) on 16 vCPUs (Intel Xeon), summing to 9.6 min.", "r²SCAN relaxation in a fixed cell, 5 runs (48 atoms, 49 k-points, spin-polarised, cell with vacuum): from 88 s (7 steps) to 4.1 min (6 steps) on 16 vCPUs (AMD EPYC), summing to 13 min.", "r²SCAN single point, 6 runs: from 14 s (16 atoms, 1,600 k-points) to 2.1 min (48 atoms, 100 k-points, spin-polarised, cell with vacuum) on 16 vCPUs (AMD EPYC), summing to 6.3 min.", "r²SCAN single point (16 atoms, 1,400 k-points): 68 s on 4 vCPUs (AMD EPYC).", "r²SCAN relaxation in a fixed cell, unfinished (96 atoms, 25 k-points, spin-polarised, cell with vacuum): 10 h on 16 vCPUs (AMD EPYC).", "Together these used 172 vCPU-hours."]}}